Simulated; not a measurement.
{"formula": "Sc2FeAl3", "space_group": "R-3m", "property": "orbital make-up of the electronic states", "method": {"name": "r²SCAN, with Löwdin's projections of the states", "program": "our DFT code", "known_error": "In our tests on 61 crystals, our DFT code and VASP agreed within 0.05 eV on a centre and 1 point on a share nine times in ten, but another choice of orbitals often changes a share by 10 to 60% of itself, and typically moves a centre by 0.1 eV, or by 0.3 for an early metal's d and 0.7 for a metal's p."}, "notes": ["Our DFT code projects the states on free atoms' orbitals, made orthogonal by Löwdin's method, and our own script averages over energy, so counts and shares are approximate.", "A shell's centre is the mean energy of the middle 80% of its filled states, over all its element's atoms, and its marks are the means around their 10% and 90% points. Its count includes its share of the bonds, so a formally empty shell has one too.", "Energies are from the Fermi level, and states are counted down to −12 eV, or −17 for Sc 3d and Al 3p. A shell may have gaps between its marks, so its centre is a mean and needn't be a level. Weight in a distant band can pull a mark far out, and the centre too.", "Densities of states are of both spins, and are converged to about 5%, except beside narrow peaks and in dips. Those at the Fermi level are averaged over about 0.1 eV, so beside a steep edge they take in its tail.", "The rest of the states lies in shells that aren't named, such as most elements' outer s, or in no orbital, as between the atoms. Most metals' empty p shells aren't projected on, so their neighbours' counts and shares take in part of that weight.", "The d shell of Sc is wide enough to take in part of the neighbours' states, so its weight in the filled states and at the Fermi level can be too high.", "The remaining notes are on the crystal's structure and ground state.", "r²SCAN puts the magnetic metals Cr, Fe and Co too low in energy beside many of their compounds, so one that has been made can seem unstable, most of all where that element is among its competing phases.", "r²SCAN can give a metal moments that are too large, or that the real one lacks, and can choose the wrong order."], "caution": "The crystal's structure or ground state is in some doubt; see the notes after the results.", "structure": {"cell": {"a": 5.324, "c": 12.56}, "sites": [["Sc", "6c", 0, 0, 0.3734], ["Fe", "3a", 0, 0, 0], ["Al", "9d", 0.5, 0, 0.5]], "relaxed_in": "r²SCAN", "starting_structure": "a calculated one from the Alexandria database"}, "values": {"filled_shells": {"Sc 3d": {"electrons_per_atom": 1.9, "centre_eV": -1.55, "lower_mark_eV": -4.5, "upper_mark_eV": -0.2}, "Fe 3d": {"electrons_per_atom": 6.7, "centre_eV": -2.56, "lower_mark_eV": -3.9, "upper_mark_eV": -0.7}, "Al 3p": {"electrons_per_atom": 2.6, "centre_eV": -3.13, "lower_mark_eV": -6.9, "upper_mark_eV": -0.8}}, "states_at_the_fermi_level_per_eV_per_atom": 0.75, "mean_states_per_eV_per_atom_in_ranges_from_the_fermi_level": {"−1.5 to 0 eV": 0.72, "−0.3 to 0 eV": 0.72, "0 to 0.3 eV": 0.72, "0 to 1.5 eV": 0.77}, "shares_at_the_fermi_level_percent": {"Sc 3d": 50, "Fe 3d": 23, "Al 3p": 17, "the rest": 10}, "states_at_the_fermi_level_per_eV_per_atom_of_its_element": {"Sc 3d": 1.12, "Fe 3d": 1.02, "Al 3p": 0.25}}, "ground_state": {"method": "r²SCAN", "program": "our DFT code", "energy_above_hull_meV_per_atom": 7, "magnetic_order": "ferromagnetic"}, "notes_on_the_results": {"notes": ["Within 1.5 eV of the Fermi level the density of states, per eV and atom and averaged over about 0.1 eV, is highest (1.09) at +0.70 eV. Within 1.5 eV of the Fermi level it is lowest (0.47) at −0.55 eV.", "The remaining notes are on the crystal's structure and ground state.", "The crystal lies 7 meV per atom above another structure of this formula, one built by analogy with a form of Sc₂RuAl₃, in space group P6_3/mmc."]}, "run_times": {"this_property": ["Our DFT code, r²SCAN single point with density of states, 2 runs (6 atoms, 15×15×15 k-mesh for the density of states, spin-polarised): 21 s (8×8×8 k-mesh) and 47 s (13×13×13 k-mesh) on 16 vCPUs (Intel Xeon)."]}}